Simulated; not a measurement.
{"formula": "LiTi2O4", "space_group": "Fd-3m", "property": "sound speeds, the Debye temperature, and rough estimates of the thermal conductivity", "method": {"name": "Christoffel's equation for sound, starting from the crystal as relaxed in r²SCAN", "program": "VASP 6.6.1", "run_in": "r²SCAN", "by_quantity": ["Debye temperature, longitudinal speed of sound, transverse speed of sound: r²SCAN, from the elastic constants"], "in_general": "The elastic constants, from strained cells in the ground state's own method, give the speeds and the Debye temperature. Cahill's model gives the conductivity of a glass, and Slack's formula a rough one for the crystal, with no scattering calculated and the anharmonicity guessed from Poisson's ratio. In our test on 51 measured crystals, with r²SCAN's elastic constants, Slack's was typically off by a factor of 2.6, either way. The ground state's own program gives the stresses. Our own scripts fit the elastic constants to them, and apply the published formulas.", "caveats": ["The ground state's runs didn't search the filling of the open d or f shell, so a state of lower energy, perhaps with a gap, may have been missed."]}, "values": {"longitudinal_sound_speed_of_a_polycrystal_in_km/s": 8.01, "shear_sound_speed_of_a_polycrystal_in_km/s": 4.44, "Debye_mean_of_the_sound_speeds_in_km/s": 4.93, "highest_sound_speed_in_any_direction_in_km/s": 8.37, "lowest_sound_speed_in_any_direction_in_km/s": 3.82, "acoustic_impedance_of_a_polycrystal_in_MRayl": 30.1, "Debye_temperature_from_the_elastic_constants_in_K": 669, "least_lattice_thermal_conductivity_at_300_K_by_Cahill's_model_in_W/(m_K)": 1.46, "lattice_thermal_conductivity_at_300_K_by_Slack's_formula_in_W/(m_K)": null}, "structure": {"origin_choice": 2, "cell": {"a": 8.381}, "sites": [["Li", "8a", 0.125, 0.125, 0.125], ["Ti", "16d", 0.5, 0.5, 0.5], ["O", "32e", 0.2625, 0.2625, 0.2625]], "relaxed_in": "r²SCAN", "starting_structure": "a measured one from the Crystallography Open Database"}, "notes_on_the_results": {"notes": ["Sound, from the elastic constants by VASP's r²SCAN: in a polycrystal 8.01 km/s lengthwise and 4.44 in shear, from a bulk modulus of 142 GPa, a shear modulus of 74.2 GPa and a density of 3.76 g/cm³. Its acoustic impedance is 30.1 MRayl.", "The three waves' speeds in km/s are 7.57, 4.91 and 4.91 along a. Over all directions they range from 3.82 to 8.37.", "Debye temperature: 669 K, from a mean speed of 4.93 km/s, which is over the single crystal's directions and weights the slowest waves most.", "Cahill's model gives 1.46 W/(m K) at 300 K for the conductivity that its lattice would have as a glass, which is roughly the least that it could have.", "In r²SCAN it is a metal, whose electrons carry and scatter heat, so Slack's estimate is left out."]}, "run_times": {"this_calculation": ["The learned potential PET-OMat, finite-difference Hessian to precondition DFT's relaxation, 3 runs (14 atoms): 8 to 9 s each on 4 vCPUs (AMD EPYC), summing to 25 s.", "VASP, r²SCAN relaxation in a fixed cell for the elastic constants, 2 runs (14 atoms, 10×10×10 k-mesh, spin-polarised): 31 min (3 steps) and 59 min (4 steps) on 32 vCPUs.", "VASP, r²SCAN relaxation in a fixed cell for the elastic constants (14 atoms, 10×10×10 k-mesh, spin-polarised, 2 steps): 16 min on 16 vCPUs (Intel Xeon).", "Together these used 52 vCPU-hours."]}}